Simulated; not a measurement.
{"formula": "V10Co", "space_group": "C2/m", "property": "magnetic moments under pressure", "method": {"name": "r²SCAN, from cells of slightly less and more volume with the shape and atoms relaxed, at 0 K", "program": "dft", "known_error": "In our tests of r²SCAN on three strongly magnetic metals, the net moment's fall with pressure was within 12% of the measured one in two of them, but three times too small in YFe₂, and in 29 crystals whose d ln m/d ln V was 1 or more, another meta-GGA found no magnetic order in half, and typically differed by a factor of two in the rest."}, "notes": ["The remaining notes are on the crystal's structure and ground state.", "r²SCAN puts the magnetic metals Cr, Fe and Co too low in energy beside many of their compounds, so one that has been made can seem unstable, most of all where that element is among its competing phases."], "caution": "Some of these results are doubtful; see the notes after them.", "structure": {"cell": {"a": 12.032, "b": 4.232, "c": 6.393, "beta": 119.26}, "sites": [["V", "4i", 0.0917, 0, 0.4506], ["V", "4i", 0.1821, 0, 0.9109], ["V", "4i", 0.2755, 0, 0.3654], ["V", "4i", 0.3659, 0, 0.8201], ["V", "4i", 0.4528, 0, 0.2742], ["Co", "2a", 0, 0, 0]], "relaxed_in": "r²SCAN", "starting_structure": "a guess, made by putting other elements into another crystal's structure, and relaxing or resizing it with learned potentials"}, "values": {"log_moment_slope_with_log_volume": 11.5, "hydrostatic_bulk_modulus_GPa": 180}, "ground_state": {"method": "r²SCAN", "program": "dft", "energy_above_hull_meV_per_atom": 8, "magnetic_order": "ferrimagnetic"}, "notes_on_the_results": {"notes": ["With 2% less and more volume (steps of 0.02 in ln V), and the shape and atoms relaxed, in the same magnetic order, the pressure changes by +3.75 and −3.44 GPa, which is a bulk modulus of 180 GPa. Each 1% of volume changes a by 0.33%, b by 0.37% and c by 0.27%, and the angles too.", "The integral of the spin density's size, which is 0.28 μB per atom, changes by −25.18% when squeezed and by +20.92% when stretched, so d ln m/d ln V is 11.52. The net moment changes by −0.231 and +0.142 μB per formula unit.", "Its elastic constants didn't settle whether the structure is mechanically stable, and these results are for it with its symmetry kept.", "The remaining notes are on the crystal's structure and ground state.", "DFT often gives a metal weak moments that the real one lacks, so this one's may not be real."]}, "run_times": {"this_property": ["r²SCAN relaxation in a fixed cell, 11 runs (11 atoms, 640 k-points, spin-polarised): from 57 s to 2.5 min (both of those: 3 steps) on 16 vCPUs, summing to 19 min."]}}